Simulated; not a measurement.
{"formula": "HfZrO4", "space_group": "P2_1", "property": "a dopant's or impurity's charge states, levels and formation energy", "of": {"defect": "Ge on Hf's site"}, "series": ["Guests on Hf's site in HfZrO4 (P2_1)", "Ge on Hf's site in different crystals"], "results": {"r²SCAN": {"method": {"name": "r²SCAN supercell at one k-point, searched from several starting structures in PBEsol, with more supplied afterwards, corrected for its size, and set against HSE06's band edges, with the energies of the states that are stable or nearly so from a larger supercell of 192 atoms", "program": "VASP 6.6.1 for the supercells and the alignment of the band edges, and our DFT code for the host's permittivities, gap in HSE06 and competing phases, with our own scripts for the search, the relaxations and the size correction", "known_error": "As it's run here, against 16 measured levels of s and p elements on a site (12 in Si or Ge), this method was 0.09 eV off on average, or 7% of the gap (34% at worst), where guessing mid-gap is 31% off. That passed our mark. It gave no value for 2 more. The tests of the method as it's run here weren't blind: the calculation, and our rules for which values count, were refined after results on those cases had been seen, though nothing was fitted to them. Localised holes have come out as much as 0.8 eV too deep, which for Zn in Ga₂O₃ was 108% of the measured depth. Formation energies were checked only for 8 interstitial 3d metals in Si, and were 0.43 eV (16%) from measured ones on average, and mostly too low.", "formation_energies": "They are VASP's, all lowered by 0.24 eV, which is our DFT code's difference from it on single points at a charge of 0, each with its own elements. That is because VASP's PAW files here are lighter. At a charge of −2 the shifted energy still lies about 0.10 eV below our DFT code's."}, "values": {"host_band_gap_in_HSE06_eV": 5.71, "stable_charges": [2, 1, 0, -2, -6], "further_charges_may_be_stable": true, "transition_levels": [{"charges": "+2/+1", "rests_on": "the carrier's orbital in the distorted cell without it, which avoids self-interaction", "above_valence_band_eV": 0.72, "below_conduction_band_eV": 4.99}, {"charges": "+1/0", "rests_on": "the carrier's orbital in the distorted cell without it, which avoids self-interaction", "above_valence_band_eV": 0.88, "below_conduction_band_eV": 4.83, "kind": "hole localised at the defect"}, {"charges": "0/-2", "above_valence_band_eV": 3.81, "below_conduction_band_eV": 1.9}, {"charges": "-2/-6", "above_valence_band_eV": 5.3, "below_conduction_band_eV": 0.41}], "formation_energy_with_fermi_level_at_valence_band_top_eV": {"+2": -0.29, "+1": 0.42, "0": 1.3, "-1": 5.33, "-2": 8.91, "-3": 14.49, "-4": 19.72, "-5": 25.19, "-6": 30.12}, "formation_energy_with_fermi_level_in_mid_gap_eV": 1.3, "growth_for_these_energies": {"favours_the_defect": "most", "chemical_potentials_from_elements_at_0_K_eV": {"Ge": -3.41, "Hf": -9.21}, "in_equilibrium_with": ["the phases into which the crystal would decompose, in its place", "solid Zr₃GeO₈ (structure from our own calculations)", "solid ZrO₂ from the Materials Project", "solid HfO₂ from the Materials Project"]}, "unpaired_electrons": {"+2": 0, "+1": 1, "0": 0, "-2": 0, "-6": 0}, "capture_of_a_carrier": {"charge_before": -2, "captures": "hole", "zero_phonon_line_eV": 3.58, "relaxation_energy_eV": 1.25, "mean_phonon_energy_meV": 57, "huang_rhys_factor": 21.9, "classical_barrier_to_nonradiative_capture_eV": 1.08, "emission_peak_if_radiative_eV": 2.33, "emission_width_at_300_K_eV": 0.7}}, "bader_charges": {"method": "Bader's partition of r²SCAN's density in our DFT code, on VASP's structures and spins, in units of e. They are usually much smaller than formal charges.", "by_the_cell's_charge": {"+2": {"guest": 2.54, "atom_that_it_replaces": 2.74, "nearest_neighbours": [{"element": "O", "count": 6, "mean_charge": -1.23, "in_the_perfect_crystal": -1.36}]}, "0": {"guest": 2.49, "atom_that_it_replaces": 2.74, "nearest_neighbours": [{"element": "O", "count": 6, "mean_charge": -1.33, "in_the_perfect_crystal": -1.36}]}, "−2": {"guest": 1.42, "atom_that_it_replaces": 2.74, "nearest_neighbours": [{"element": "O", "count": 4, "mean_charge": -1.33, "in_the_perfect_crystal": -1.36}]}, "−6": {"guest": -0.39, "atom_that_it_replaces": 2.74, "nearest_neighbours": [{"element": "O", "count": 2, "mean_charge": -1.34, "in_the_perfect_crystal": -1.35}]}}}, "second_code": {"method": "Our DFT code repeated the stable states in r²SCAN as single points on VASP's structures and spins, with its own PAW files and its own energies of the elements. It then searched each for a lower electronic state, with the spin free and the atoms held. The structures, the band edges, any change in a larger supercell and any hydrogen-like estimate are taken from the first calculation, so those aren't checked. For a localised carrier only the closed shell at its structure was repeated, since its energy is taken from that.", "levels_above_valence_band": {"(+2/+1)": {"VASP_eV": 0.72, "dft_eV": 0.81, "difference_as_percent_of_the_gap": 1.6}, "(+1/0)": {"VASP_eV": 0.88, "dft_eV": 0.87, "difference_as_percent_of_the_gap": 0.0}, "(0/−2)": {"VASP_eV": 3.81, "dft_eV": 3.86, "difference_as_percent_of_the_gap": 0.9}, "(−2/−6)": {"VASP_eV": 5.3, "dft_eV": 5.29, "difference_as_percent_of_the_gap": -0.2}}, "formation_energy_from_the_elements_in_mid_gap": {"VASP_eV": 7.34, "dft_eV": 7.1, "difference_as_percent": -3.2}, "search_by_charge": {"+2": "It found no state more than 0.05 eV lower.", "0": "It found no state more than 0.05 eV lower.", "−2": "It found no state more than 0.05 eV lower.", "−6": "It found no state more than 0.05 eV lower."}}, "g0w0": {"method": "Our DFT code ran G₀W₀ from r²SCAN, without spin–orbit coupling, on the host's own cell, with a k-mesh of 3×3×3, and on the defect's closed shells, with the supercell's 96 sites and one k-point. A closed shell's quasiparticle gives the level with the atoms held, and our own code corrects that for the cell's size, taking its charge as a point. VASP's energy of the relaxation that follows is added where an electron leaves, and subtracted where one arrives. A level that takes several electrons at once is the mean of its steps. These levels weren't converged in the cell's size or checked against measurements, and a d or f level can depend strongly on the functional from which G₀W₀ starts.", "host's_gap_eV": 6.01, "levels": {"(0/−2)": {"r²SCAN's_level_as_percent_of_HSE06's_gap": 67, "G₀W₀'s_level_above_its_valence_band_eV": 4.01, "as_percent_of_its_gap": 67, "steps": [{"from_charge": 0, "to_charge": -1, "G₀W₀'s_level_with_the_atoms_held_eV": 5.8, "r²SCAN's_relaxation_energy_eV": 1.35, "change_in_a_larger_supercell_eV": -0.02}, {"from_charge": -2, "to_charge": -1, "G₀W₀'s_level_with_the_atoms_held_eV": 2.39, "r²SCAN's_relaxation_energy_eV": 1.25, "change_in_a_larger_supercell_eV": -0.05}]}}}}, "HSE06": {"method": {"name": "HSE06 supercell at one k-point, with the atoms relaxed from where r²SCAN left them after a search in PBEsol, and from the structures that were supplied afterwards, and corrected for its size, with r²SCAN's changes of energy in a larger supercell of 192 atoms", "program": "Our DFT code, after the semilocal runs in VASP 6.6.1, with our own scripts for the search, the relaxations and the size correction", "known_error": "As it's run here, against 18 measured levels of s and p elements on a site (13 in Si or Ge), this method was 0.08 eV off on average, or 9% of the gap (36% at worst), and mostly too high, where guessing mid-gap is 32% off. That passed our mark. The tests of the method as it's run here weren't blind: the calculation, and our rules for which values count, were refined after results on those cases had been seen, though nothing was fitted to them. It usually binds a localised hole less deeply than the study in r²SCAN does."}, "values": {"host_band_gap_eV": 5.74, "stable_charges": [2, 0, -2, -6], "further_charges_may_be_stable": true, "transition_levels": [{"charges": "+2/0", "above_valence_band_eV": 0.97, "below_conduction_band_eV": 4.77}, {"charges": "0/-2", "above_valence_band_eV": 3.88, "below_conduction_band_eV": 1.85}, {"charges": "-2/-6", "above_valence_band_eV": 5.38, "below_conduction_band_eV": 0.35}]}}, "DD-RSH-CAM": {"method": {"name": "DD-RSH-CAM supercell at one k-point, with the atoms relaxed from where r²SCAN left them after a search in PBEsol, and from the structures that were supplied afterwards, and corrected for its size, with r²SCAN's changes of energy in a larger supercell of 192 atoms", "program": "Our DFT code, after the semilocal runs in VASP 6.6.1, with our own scripts for the search, the relaxations and the size correction", "known_error": "As it's run here, against 16 measured levels of s and p elements on a site (13 in Si or Ge), this method was 0.10 eV off on average, or 10% of the gap (42% at worst), and mostly too high, where guessing mid-gap is 31% off. That passed our mark. It gave no value for 2 more. The tests of the method as it's run here weren't blind: the calculation, and our rules for which values count, were refined after results on those cases had been seen, though nothing was fitted to them. Localised holes have come out over 1 eV too deep, which for Li in MgO is over 150% of the measured depth."}, "values": {"host_band_gap_eV": 6.72, "stable_charges": [2, 0, -2, -6], "further_charges_may_be_stable": true, "transition_levels": [{"charges": "+2/0", "above_valence_band_eV": 1.64, "below_conduction_band_eV": 5.08}, {"charges": "0/-2", "above_valence_band_eV": 4.62, "below_conduction_band_eV": 2.1}, {"charges": "-2/-6", "above_valence_band_eV": 6.02, "below_conduction_band_eV": 0.7}]}}}, "formation_energy_from_the_elements_in_mid_gap": {"about": "The guest comes from its element at 0 K, and any atom that it replaces returns to its own, so no compound limits their chemical potentials. The Fermi level is in the middle of HSE06's gap, and each method has its own lowest charge there. The elements have r²SCAN's structures and magnetic orders in each method, but for weak moments and moves worth under 0.05 eV, and any change that r²SCAN found in a larger supercell is added in each. Unless it's noted otherwise, the r²SCAN and rev-vdW-DF2 values are VASP's, shifted by our DFT code's difference from it on single points in r²SCAN. The HSE06 value comes from the same code and supercells as its levels, with no dispersion forces. The rev-vdW-DF2 value comes from single points in VASP on r²SCAN's structures and spins, at each charge within 0.5 eV of the lowest in r²SCAN. HSE06's and rev-vdW-DF2's formation energies haven't been checked against measurements. HSE06's value rests on elemental Hf, and a hybrid is poorly suited to a metal with partly filled d bands. The shift of VASP's values is 0.24 eV downwards.", "r²SCAN": {"program": "VASP, shifted towards our DFT code", "charge": 0, "energy_eV": 7.1}, "HSE06": {"program": "our DFT code", "charge": 0, "energy_eV": 6.98, "by_charge_with_fermi_level_at_valence_band_top_eV": {"+2": 5.05, "0": 6.98, "−2": 14.74, "−6": 36.28}}, "rev-vdW-DF2": {"program": "VASP, shifted towards our DFT code", "charge": 0, "energy_eV": 6.75}, "agreement": {"on_the_sign": "they agree", "spread_eV": 0.35, "spread_as_percent_of_the_mean_size": 5}}, "explaining_quantities": {"about": "These are for the first supercell, and the charges that came out stable, except those whose energy is only an estimate. Each functional relaxes from the last one's structure, and stops once it's predicted to gain under 8 meV more (16 in r²SCAN, after its first step), so distances may be a few hundredths of an Å off its own minimum, or still the last one's. One k-point can split bonds that should be equal, by as much as 6% for a soft centre in a narrow gap, and so a splitting of that size doesn't show a real distortion. A guest's move off its site may be false too. Orbitals are Kohn–Sham ones at the supercell's one k-point, which misses the band edges, and count from that functional's own valence-band top with no correction for the cell's charge, so they aren't transition levels. The nearest atoms needn't all be bonded.", "host_band_edges_on_r²SCAN's_structure_with_the_mean_potentials_aligned": {"r²SCAN": {"valence_band_top_eV": 0.0, "conduction_band_bottom_eV": 4.57}, "HSE06": {"valence_band_top_eV": -0.73, "conduction_band_bottom_eV": 4.98}}, "host_static_permittivity_in_r²SCAN_principal_values": [20.5, 24.6, 25.8], "r²SCAN": {"moments_and_shares": "within VASP's atomic spheres", "nearest_atoms_of_the_replaced_atom_Å": {"O": [2.03, 2.11, 2.13, 2.13, 2.14, 2.23, 2.25]}, "by_charge": {"+2": {"nearest_atoms_Å": {"O": [1.85, 1.86, 1.94, 1.94, 1.95, 2.04, 2.75]}, "guest_off_its_site_Å": 0.39, "largest_move_of_a_host_atom_Å": 1.43, "the_cell's_moment_μB": 0, "highest_filled_orbital": {"eV": -0.11, "percent_on_the_guest": 0}, "lowest_empty_orbital": {"eV": 3.7, "percent_on_the_guest": 0}}, "+1": {"nearest_atoms_Å": {"O": [1.91, 1.91, 1.91, 1.95, 1.95, 1.96, 2.88]}, "guest_off_its_site_Å": 0.33, "largest_move_of_a_host_atom_Å": 0.37, "percent_of_the_trapped_carrier_on_the_guest": 0}, "0": {"nearest_atoms_Å": {"O": [1.88, 1.91, 1.95, 1.95, 1.99, 2.12, 2.87]}, "guest_off_its_site_Å": 0.25, "largest_move_of_a_host_atom_Å": 0.38, "the_cell's_moment_μB": 0, "highest_filled_orbital": {"eV": -0.06, "percent_on_the_guest": 0}, "lowest_empty_orbital": {"eV": 4.31, "percent_on_the_guest": 22}}, "-2": {"no_atom_moved_in_this_functional": true, "nearest_atoms_Å": {"O": [2.02, 2.14, 2.16, 2.34, 2.46, 2.59, 2.61]}, "guest_off_its_site_Å": 0.22, "largest_move_of_a_host_atom_Å": 0.29, "the_cell's_moment_μB": 0, "highest_filled_orbital": {"eV": 2.0, "percent_on_the_guest": 38}, "lowest_empty_orbital": {"eV": 4.65, "percent_on_the_guest": 0}}, "-6": {"nearest_atoms_Å": {"O": [2.15, 2.24, 2.85, 2.88], "Zr": [2.81, 2.91], "Hf": [2.92]}, "guest_off_its_site_Å": 0.98, "largest_move_of_a_host_atom_Å": 1.35, "the_cell's_moment_μB": 0, "highest_filled_orbital": {"eV": 3.18, "percent_on_the_guest": 40}, "lowest_empty_orbital": {"eV": 4.52, "percent_on_the_guest": 1}}}}, "HSE06": {"moments_and_shares": "Hirshfeld's and Voronoi's, in our DFT code", "nearest_atoms_of_the_replaced_atom_Å": {"O": [2.04, 2.12, 2.14, 2.14, 2.14, 2.23, 2.26]}, "by_charge": {"+2": {"nearest_atoms_Å": {"O": [1.85, 1.92, 1.93, 1.94, 2.04, 2.73]}, "guest_off_its_site_Å": 0.38, "largest_move_of_a_host_atom_Å": 1.46, "the_cell's_moment_μB": 0, "highest_filled_orbital": {"eV": -0.12, "percent_on_the_guest": 0}, "lowest_empty_orbital": {"eV": 5.45, "percent_on_the_guest": 0}}, "0": {"nearest_atoms_Å": {"O": [1.86, 1.88, 1.94, 1.94, 1.96, 2.12, 2.9]}, "guest_off_its_site_Å": 0.25, "largest_move_of_a_host_atom_Å": 0.39, "the_cell's_moment_μB": 0, "highest_filled_orbital": {"eV": -0.06, "percent_on_the_guest": 0}, "lowest_empty_orbital": {"eV": 5.63, "percent_on_the_guest": 13}}, "-2": {"nearest_atoms_Å": {"O": [1.95, 2.06, 2.12, 2.41, 2.52, 2.66, 2.69]}, "guest_off_its_site_Å": 0.28, "largest_move_of_a_host_atom_Å": 0.32, "the_cell's_moment_μB": 0, "highest_filled_orbital": {"eV": 2.43, "percent_on_the_guest": 38}, "lowest_empty_orbital": {"eV": 5.84, "percent_on_the_guest": 0}}, "-6": {"nearest_atoms_Å": {"O": [2.14, 2.25, 2.86, 2.87], "Zr": [2.82, 2.9], "Hf": [2.92]}, "guest_off_its_site_Å": 0.97, "largest_move_of_a_host_atom_Å": 1.34, "the_cell's_moment_μB": 0, "highest_filled_orbital": {"eV": 3.67, "percent_on_the_guest": 42}, "lowest_empty_orbital": {"eV": 5.63, "percent_on_the_guest": 3}}}}, "DD-RSH-CAM": {"moments_and_shares": "Hirshfeld's and Voronoi's, in our DFT code", "nearest_atoms_of_the_replaced_atom_Å": {"O": [2.04, 2.11, 2.12, 2.12, 2.15, 2.24, 2.3]}, "by_charge": {"+2": {"nearest_atoms_Å": {"O": [1.81, 1.84, 1.92, 1.92, 1.93, 2.04, 2.73]}, "guest_off_its_site_Å": 0.36, "largest_move_of_a_host_atom_Å": 1.44, "the_cell's_moment_μB": 0, "highest_filled_orbital": {"eV": -0.12, "percent_on_the_guest": 0}, "lowest_empty_orbital": {"eV": 6.51, "percent_on_the_guest": 0}}, "0": {"nearest_atoms_Å": {"O": [1.85, 1.86, 1.92, 1.93, 1.95, 2.13, 2.94]}, "guest_off_its_site_Å": 0.24, "largest_move_of_a_host_atom_Å": 0.4, "the_cell's_moment_μB": 0, "highest_filled_orbital": {"eV": -0.07, "percent_on_the_guest": 0}, "lowest_empty_orbital": {"eV": 6.72, "percent_on_the_guest": 9}}, "-2": {"nearest_atoms_Å": {"O": [1.92, 2.01, 2.11, 2.47, 2.56, 2.7, 2.76]}, "guest_off_its_site_Å": 0.32, "largest_move_of_a_host_atom_Å": 0.36, "the_cell's_moment_μB": 0, "highest_filled_orbital": {"eV": 2.78, "percent_on_the_guest": 42}, "lowest_empty_orbital": {"eV": 6.83, "percent_on_the_guest": 0}}, "-6": {"nearest_atoms_Å": {"O": [2.09, 2.29, 2.88, 2.89], "Zr": [2.81, 2.9], "Hf": [2.92]}, "guest_off_its_site_Å": 0.97, "largest_move_of_a_host_atom_Å": 1.3, "the_cell's_moment_μB": 0, "highest_filled_orbital": {"eV": 4.07, "percent_on_the_guest": 43}, "lowest_empty_orbital": {"eV": 6.6, "percent_on_the_guest": 4}}}}}, "structure": {"host": {"relaxed_in": "r²SCAN", "relaxed_by": "our DFT code", "cell": {"a": 5.051, "b": 5.078, "c": 5.266, "beta": 90.03}, "sites": [["Hf", "2a", 0.2324, 0, 0.032], ["Zr", "2a", 0.234, 0.501, 0.4687], ["O", "2a", 0.0368, 0.2497, 0.7328], ["O", "2a", 0.0386, 0.7501, 0.7708], ["O", "2a", 0.428, 0.1385, 0.3663], ["O", "2a", 0.4337, 0.6431, 0.1328]], "starting_structure": "an ordered model of a disordered alloy, made by putting other elements into a structure from the Materials Project or the Crystallography Open Database and relaxing it with the learned potential PET-OMat"}, "defect_in_r²SCAN": {"supercell_vectors_Å": [[-0.005, 0.0, 10.532], [10.099, 0.0, 5.265], [-0.002, 10.155, 5.266]], "the_16_nearest_atoms_from_the_guest_by_charge_Å": {"+2": [["O", 0.81, -1.58, 0.49], ["O", 1.4, 0.84, -0.91], ["O", -1.1, 1.56, -0.35], ["O", 0.6, 0.94, 1.58], ["O", -1.09, -0.9, -1.35], ["O", -1.48, -0.76, 1.18], ["O", -1.32, 1.6, -1.81], ["O", 1.53, -1.6, -2.17], ["Zr", -0.25, -2.22, 2.31], ["Hf", -2.55, -2.18, -0.38], ["Hf", 2.52, -2.27, -0.42], ["Zr", 2.42, 0.29, 2.56], ["Zr", -0.15, 2.83, 2.28], ["Zr", 2.42, 0.26, -2.72], ["O", 0.81, 3.59, 0.5], ["Hf", 2.43, 2.81, -0.39]], "+1": [["O", -0.91, -0.86, -1.43], ["O", 1.06, -1.56, 0.3], ["O", 1.36, 0.92, -0.99], ["O", -1.21, 1.4, 0.6], ["O", 1.01, 0.83, 1.45], ["O", -1.26, -1.05, 1.08], ["O", -1.17, 1.66, -2.04], ["Zr", 0.06, -2.35, 2.14], ["Hf", -2.3, -2.28, -0.55], ["O", 1.78, -1.62, -2.31], ["Zr", -2.37, 0.22, 2.4], ["Zr", 0.04, 2.74, 2.0], ["Hf", -2.3, 2.74, -0.62], ["Hf", 2.75, -2.34, -0.56], ["Zr", 2.75, 0.21, 2.4], ["O", -3.39, 0.99, -1.14]], "0": [["O", 1.35, 0.84, -0.99], ["O", 0.93, -1.62, 0.38], ["O", -1.02, -0.92, -1.38], ["O", 0.85, 0.77, 1.58], ["O", -1.32, 1.34, 0.65], ["O", -1.41, -1.12, 1.12], ["O", -1.34, 1.59, -1.98], ["O", 1.62, -1.71, -2.24], ["Zr", -0.1, -2.4, 2.19], ["Zr", -0.11, 2.66, 2.08], ["Hf", -2.43, -2.32, -0.46], ["Zr", -2.49, 0.13, 2.44], ["Zr", 2.59, 0.14, 2.47], ["Hf", 2.61, -2.41, -0.48], ["O", 0.91, 3.47, 0.37], ["Hf", -2.45, 2.66, -0.54]], "-2": [["O", 1.63, 0.8, -0.87], ["O", 0.86, -1.88, 0.58], ["O", 0.83, 0.83, 1.81], ["O", -1.25, -1.27, -1.51], ["O", -1.65, -1.3, 1.28], ["O", -1.77, 1.46, 1.21], ["O", -1.35, 1.45, -1.7], ["O", 1.52, -1.78, -2.08], ["Zr", -0.22, -2.47, 2.28], ["Zr", -0.23, 2.6, 2.27], ["O", 0.83, 3.36, 0.52], ["Hf", -2.53, -2.45, -0.34], ["Hf", 2.52, -2.49, -0.36], ["Hf", -2.53, 2.57, -0.34], ["Zr", 2.48, 0.07, 2.63], ["Hf", 2.51, 2.6, -0.33]], "-6": [["O", -0.21, -2.14, -0.13], ["O", 0.67, 1.74, 1.25], ["Zr", 1.74, 0.2, 2.2], ["O", -1.92, -0.99, -1.86], ["O", -2.52, -1.03, 0.95], ["Zr", -0.87, -2.08, 1.83], ["Hf", 1.78, -2.23, -0.6], ["O", 0.95, 2.08, -2.02], ["O", -2.36, 1.76, 0.93], ["O", 0.92, -1.67, -2.48], ["Zr", 1.74, 0.27, -2.69], ["O", 2.97, -1.0, 0.99], ["Hf", 1.79, 2.75, -0.33], ["O", 0.89, -1.59, 2.86], ["O", -2.05, 1.84, -1.98], ["O", 3.04, 1.54, 0.72]]}}}, "notes": {"on all the methods": ["Charges from +2 to −6 were calculated, in a supercell of 96 atoms whose images lie 10.5 Å apart. There, at one mean-value k-point, away from Γ, VASP relaxed 73 defect structures with PBEsol, and then, with r²SCAN, the best at each charge that the defect held. A relaxation stops, often at its first step in the second functional, once it is predicted to gain under 4 meV more in the first or 8 meV in the second (16 after its first step), and that gain is counted. One that runs out of steps may have up to 50 meV left. The size correction (after Kumagai and Oba) uses a static permittivity of 20 to 26 by axis. Of the structures in PBEsol, 24 began from random distortions, at charges of +2, 0, −1 and −2, and eleven of these came to no usable end. Where PBEsol left other forms near the best there, the lowest few were relaxed in r²SCAN too. Last, three in PBEsol began from the best structure of a nearby charge. That stage found no clearly lower state that is counted. After all that, four more structures were supplied, since other runs of ours suggested a lower state or a further stable charge. At −3 and −6 there were two that we had relaxed from the same defect's structure in a like crystal. At −4 and −5 there were two that we had relaxed from the structure that was supplied at the next charge. Each was relaxed in r²SCAN in the first supercell and, if it was sound there, in the larger one, which decides. At −3, −4, −5 and −6 it gave the only state that the defect holds by itself in r²SCAN. This study's search in PBEsol hadn't reached −3, −4, −5 and −6.", "An electron that might trap itself beside it wasn't sought.", "This Ge has no valence electron left to give once the defect's charge is 0, so at +2 the further holes are on the host's atoms.", "Only the nearest neighbours are listed, so longer bonds may be left out.", "Every value leaves out spin–orbit coupling, which in r²SCAN narrows the host's gap by 0.03 eV (1%).", "The host was relaxed with its symmetry kept. On a coarser k-mesh that both codes took, VASP's gap with the supercell's PAW files differs from our DFT code's in HSE06 by −0.027 eV (−0.5%), and in DD-RSH-CAM by −0.045 eV (−0.7%). The conduction-band bottom is set by our DFT code's gap, so depths below it from VASP's cells would change by as much against VASP's own.", "DD-RSH-CAM's share of exact exchange comes from the electronic permittivity in r²SCAN, and wasn't made self-consistent. Fitted to the screening in the random-phase approximation on r²SCAN's bands, its inverse range is 1.51 Å⁻¹.", "The search can still miss a lower structure. In 91 settled defects of a random sample, twelve further random starting structures at each charge that they held lowered the least energy at some Fermi level by over 0.1 eV in 11, in r²SCAN's first supercell. The median of those falls was 0.4 eV (17% of the gap), and the largest 1.9 eV. Counting unstable charges too, 27 of 424 states fell by over 0.1 eV. This record's values include no such further random structures.", "To scale any error here, 0.1 eV is 1.8% of this crystal's gap in HSE06. The tests and other runs of ours that the methods' notes cite mostly used earlier builds of the programs."], "on r²SCAN": ["Aligned by the mean electrostatic potential, HSE06's valence-band top lies 0.73 eV below r²SCAN's, and its conduction-band bottom 0.41 eV above r²SCAN's, whose gap is 4.57 eV with the supercell's settings. Unless it is said below, a deep level stays put while those edges move, so its depth changes by that edge's shift.", "With r²SCAN, VASP also relaxed the states that are stable or nearly so in a larger supercell, of 192 atoms whose images lie 14.3 Å apart, and corrected them likewise. That changed their energies by +0.06 eV at +2, +0.05 eV at +1 with the hole trapped, +0.02 eV at 0, 0.00 eV at −1, −0.05 eV at −2, −0.08 eV at −3, −0.19 eV at −4, −0.46 eV at −5 and −0.58 eV at −6. The results include those changes, while the structures and the relaxation that follows a capture are the first cell's. Any other charge takes the change of the nearest one that was repeated without a trapped carrier. Counting from the valence-band top, the first cell alone gave (+2/+1) at 0.73 eV; (+1/0) at 0.90 eV; (0/−2) at 3.84 eV; (−2/−6) at 5.43 eV. A still larger cell might move (−2/−6) by up to as much again, either way.", "At the level (+1/0) the hole is localised on a single O (one with 1 Ge, 1 Hf and 1 Zr neighbours). Its energy is taken from the orbital that it empties, in the distorted cell with that orbital filled, since r²SCAN would spread it out, and moves with the valence-band top from r²SCAN to HSE06. The level (0/−2) takes more than one electron at once (negative U), and there the charge −1 lies 0.23 eV higher. The level (−2/−6) takes more than one electron at once (negative U), and there the charge −3 lies 0.27 eV higher, −4 lies 0.21 eV higher and −5 lies 0.37 eV higher.", "At a charge of 0, it has 6 O at 1.88 to 2.12 Å, where Hf had 7 O at 2.03 to 2.25 Å (of which 1 O is now 2.87 Å away), and lies 0.3 Å off the site. At a charge of +2, it has 6 O at 1.85 to 2.04 Å, where Hf had 7 O at 2.03 to 2.25 Å (of which 1 O is now 2.75 Å away), and lies 0.4 Å off the site, and one O atom has moved 1.4 Å off its site, and two O have formed a bond of 1.47 Å. At a charge of −2, it has 4 O at 2.02 to 2.34 Å, where Hf had 7 O at 2.03 to 2.25 Å (of which 3 O are now 2.46 to 2.61 Å away). At a charge of −6, it has 2 O at 2.15 to 2.24 Å, where Hf had 7 O at 2.03 to 2.25 Å (of which 5 O are now 2.85 to 3.39 Å away), and lies 1.0 Å off the site, and 2 O atoms have moved 1.0 to 1.3 Å off their sites. At a charge of +1 the defect has the localised hole. 70% of its orbital is on one O, with 12% on another O nearby. The first O's bond to Ge, of 1.88 Å, lengthens by 0.04 Å, its bond to Hf, of 2.24 Å, lengthens by 0.17 Å, and its bond to Zr, of 2.25 Å, lengthens by 0.26 Å. Another bond of 2.12 Å, between one Ge and one O, shortens by 0.16 Å.", "At a charge of −4 it or the atoms near it can rearrange, but the best such structure that was found misses being stable by 0.21 eV where it comes nearest: it has 2 O at 1.91 to 2.05 Å, where Hf had 7 O at 2.03 to 2.25 Å (of which 5 O are now 2.60 to 3.07 Å away), and lies 0.8 Å off the site, and one O atom has moved 1.5 Å away from the defect's site.", "These energies put the crystal 19 meV per atom above its competing phases of other formulas, which is within the functional's error, so it is taken as level with them, which narrows the chemical potentials' range or fixes them.", "At a charge of −2 the defect can capture a hole from the valence-band top, which frees 3.58 eV. The atoms then move, by 2.2 amu^½ Å in mass-weighted distance, and give 1.25 eV to phonons, so the emission peaks at 2.33 eV. Of that relaxation, 0.30 eV is the correction for the cell's size, mostly for the ions' polarisation beyond it. The motion and its forces are only those within the cell. By the forces that set off that motion, the phonons' mean energy is 57 meV, and so the Huang–Rhys factor is 22. That makes the band 0.63 eV wide at half its height in the cold, and 0.70 eV at 300 K. The two states' parabolas cross 1.1 eV up, which is the classical barrier to capture without light. Any error in HSE06's gap passes into these energies. This capture is at the level (−1/−2), 3.58 eV above the valence-band top and 2.13 eV below the conduction-band bottom. That isn't among the levels above, since the state at a charge of −1 misses being stable by 0.23 eV where it comes nearest. In that state, with one unpaired electron and 45% of the atoms' spin on one Ge, it has 5 O at 1.91 to 2.29 Å, where Hf had 7 O at 2.03 to 2.25 Å (of which 2 O are now 2.59 to 2.73 Å away), and lies 0.3 Å off the site. Stiff modes rule the phonons' mean energy, so the Huang–Rhys factor is a lower bound. The hole is taken from its band's edge, though by this method it first traps itself in this crystal, by 0.58 eV, which would lower the zero-phonon line by as much. In our tests of an earlier version of this method in GaN, emission peaks were 0.15 to 0.9 eV too low, or 4 to 26% of its gap.", "At a charge of −6 the correction for the cell's size is 2.4 eV. It takes the charge as a point, and hasn't been tested here at so high a charge, so what rests on that state is less sure than usual. The study stops at a charge of −6, though the defect may have room for more electrons. So a level may be missing, and the formation energy too high where the Fermi level is high.", "By this method a hole also traps itself in the perfect crystal, by 0.58 eV, so no more than the rest of its depth binds it to the defect.", "O₂ is taken as no richer than at 1000 K and 1 bar, and all else is at 0 K. With the Fermi level less than 0.15 eV above the valence-band top, or less than 1.25 eV below the conduction-band bottom, its energy is below zero, so it would form until it had pushed the Fermi level back.", "The size correction reaches 2.4 eV in the first supercell, so the energy at a charge of −5 and −6 is less sure. The level (−2/−6) lies inside r²SCAN's own conduction band, and would leave the gap if it moved with that edge to HSE06's. By this method, the last hole at a charge of +2 is bound hardly more deeply, if at all, than one that traps itself in the perfect crystal, which gains 0.58 eV with its self-interaction avoided. So it may belong or pass to the host, and that charge may not be stable. By this method, the last electron at a charge of −6 is bound hardly more deeply, if at all, than one that traps itself in the perfect crystal, which gains 0.38 eV with its self-interaction avoided. So it may belong or pass to the host, and that charge may not be stable. The charge +1 is stable by only 0.08 eV, which is within this method's error, so it may not be stable at all. HSE06 often makes so wide a gap too narrow, by a few tenths of an eV or, in the widest, by over 2 eV, so levels may lie further from one edge or both than is given, and one just inside the true gap may be missed. The edges' error also passes into the formation energies of charged states, and of those with a shallow or localised carrier.", "At a charge of +2, some of the holes are in a bond between the host's own O atoms. In r²SCAN the lowest such bond that we found in the perfect crystal, calculated likewise, has its own level (+2/0) 0.51 eV above the valence-band top. To move two of the defect's holes into one far away would cost 0.58 eV at +2.", "The chemical potentials rest on energies at 0 K in r²SCAN, by our DFT code, of the elements, the host and any competing phases, each relaxed within its symmetry and searched for lower magnetic states in small cells. Those phases were picked from lists of known and predicted crystals by earlier calculations and learned potentials' estimates, so one may have been missed. Unmeasured cells that seem to be only the host with a little of the guest weren't counted.", "The formation energy depends only on the difference between the two chemical potentials, and other pairs may give the same.", "Between the charges +2 and 0 this Ge's Bader charge changes by only 0.05 e, so the carriers that make that difference probably lie mostly on the host's atoms."], "on HSE06": ["Our DFT code then relaxed the perfect cell and nine of the defect's structures in HSE06, on the same lattice. The perfect cell's atoms moved by up to 0.02 Å, which gained 0.13 eV, and the defect's structures were given the same moves beforehand. The valence-band top and the gap of 5.74 eV are HSE06's by our DFT code for the crystal's own cell, whose atoms were relaxed likewise, but on a k-mesh and with its symmetry kept. That widened the gap by 0.03 eV.", "At each structure's end our DFT code searched for a lower electronic state, with the net spin free. The atoms were held in that search, so it can miss a state that is lower only once they have moved. For the states that count it found none more than 0.03 eV lower.", "Last, this hybrid relaxed the defect straight from each supplied structure. At −3, −4, −5 and −6 that gave the state that counts, whose gain on relaxing is from there.", "With r²SCAN, VASP also relaxed the states that are stable or nearly so in a larger supercell, of 192 atoms whose images lie 14.3 Å apart, and corrected them likewise. That changed their energies by +0.06 eV at +2, +0.05 eV at +1, +0.02 eV at 0, 0.00 eV at −1, −0.05 eV at −2, −0.08 eV at −3, −0.19 eV at −4, −0.46 eV at −5 and −0.58 eV at −6. HSE06 wasn't run in that cell, and its energies at those charges are given the same changes. A still larger cell might move a level by up to as much again, either way. Any other charge takes the change of the nearest one that was repeated without a trapped carrier. Where its own hole is spread and not trapped, that state takes the change of the one without it.", "As the Fermi level rises through the gap, the defect's charge goes from +2 to 0, then −2, then −6. (+2/0) lies 0.97 eV above the valence-band top and 4.77 eV below the conduction-band bottom. It takes more than one electron at once (negative U), and there the charge +1 lies 0.31 eV higher. (0/−2) lies 3.88 eV above the valence-band top and 1.85 eV below the conduction-band bottom. It takes more than one electron at once (negative U), and there the charge −1 lies 0.32 eV higher. (−2/−6) lies 5.38 eV above the valence-band top and 0.35 eV below the conduction-band bottom. It takes more than one electron at once (negative U), and there the charge −3 lies 0.29 eV higher, −4 lies 0.25 eV higher and −5 lies 0.44 eV higher.", "Counting from the valence-band top, the study from r²SCAN's energies, in HSE06's gap of 5.71 eV on r²SCAN's structure, has (+2/+1) at 0.72 eV; (+1/0) at 0.88 eV; (0/−2) at 3.81 eV; (−2/−6) at 5.30 eV. That study's energy at a charge of +1 isn't plain r²SCAN's, whose self-interaction tends to spread a carrier. The trapped hole's energy is taken from its orbital, as calculated in the same structure without that carrier.", "At a charge of 0, it has 6 O at 1.86 to 2.12 Å, where Hf had 7 O at 2.04 to 2.26 Å (of which 1 O is now 2.90 Å away), and lies 0.3 Å off the site. At a charge of −2, it has 3 O at 1.95 to 2.12 Å, where Hf had 7 O at 2.04 to 2.26 Å (of which 4 O are now 2.41 to 2.69 Å away), and lies 0.3 Å off the site. At a charge of −6, it has 2 O at 2.14 to 2.25 Å, where Hf had 7 O at 2.04 to 2.26 Å (of which 5 O are now 2.86 to 3.40 Å away), and lies 1.0 Å off the site, and one O atom has moved 1.3 Å away from the defect's site.", "At a charge of −4 it can rearrange, but the best such structure that was found misses being stable by 0.25 eV where it comes nearest: it has 2 O at 1.90 to 2.05 Å, where Hf had 7 O at 2.04 to 2.26 Å (of which 5 O are now 2.62 to 3.06 Å away), and lies 0.8 Å off the site, and one O atom has moved 1.5 Å away from the defect's site.", "The defect's own relaxation in HSE06 gained 0.10 eV at +2, 0.04 eV at +1, 0.04 eV at 0, 0.04 eV at −1, 0.04 eV at −2, 0.02 eV at −3, 0.02 eV at −4, 0.05 eV at −5 and 0.03 eV at −6. With self-interaction taken out, the study in r²SCAN traps a hole 0.88 eV from the valence-band top, at a charge of +1. Methods can differ by half an eV or more on such a carrier, even on one structure.", "The following capture's numbers are only for information, and aren't settled, since one of its two states isn't counted as stable. At a charge of −2 the defect can capture a hole from the valence-band top, which frees 3.56 eV. The atoms then move, by 2.4 amu^½ Å in mass-weighted distance, and give 1.23 eV to phonons, so the emission peaks at 2.33 eV. Of that relaxation, 0.30 eV is the correction for the cell's size, mostly for the ions' polarisation beyond it. The motion and its forces are only those within the cell. By the forces that set off that motion, the phonons' mean energy is 62 meV, and so the Huang–Rhys factor is 20. That makes the band 0.65 eV wide at half its height in the cold, and 0.71 eV at 300 K. The two states' parabolas cross 1.1 eV up, which is the classical barrier to capture without light. Any error in HSE06's gap passes into these energies. This capture is at the level (−1/−2), 3.56 eV above the valence-band top and 2.18 eV below the conduction-band bottom. That isn't among the levels above, since the state at a charge of −1 misses being stable by 0.32 eV where it comes nearest. In that state, with one unpaired electron and 43% of the atoms' spin on one Ge, it has 5 O at 1.86 to 2.32 Å, where Hf had 7 O at 2.04 to 2.26 Å (of which 2 O are now 2.65 to 2.78 Å away), and lies 0.4 Å off the site.", "At a charge of −6 the correction for the cell's size is 2.6 eV. It takes the charge as a point, and hasn't been tested here at so high a charge, so what rests on that state is less sure than usual. The study stops at a charge of −6, though the defect may have room for more electrons. So a level may be missing where the Fermi level is high.", "In the study in r²SCAN, but for the move of the valence-band top to HSE06's, the last hole at a charge of +2 is bound hardly more deeply, if at all, than one that traps itself in the perfect crystal, which gains 0.58 eV with its self-interaction avoided. So it may belong or pass to the host, and that charge may not be stable. In the study in r²SCAN, the last electron at a charge of −6 is bound hardly more deeply, if at all, than one that traps itself in the perfect crystal, which gains 0.38 eV with its self-interaction avoided. So it may belong or pass to the host, and that charge may not be stable. HSE06 often makes so wide a gap too narrow, by a few tenths of an eV or, in the widest, by over 2 eV, so levels may lie further from one edge or both than is given, and one just inside the true gap may be missed.", "At a charge of +2, some of the holes are in a bond between the host's own O atoms. In HSE06 the lowest such bond that we found in the perfect crystal, calculated likewise, has its own level (+2/0) 0.65 eV above the valence-band top. To move two of the defect's holes into one far away would cost 0.63 eV at +2."], "on DD-RSH-CAM": ["Our DFT code then relaxed the perfect cell and nine of the defect's structures in DD-RSH-CAM, on the same lattice. The perfect cell's atoms moved by up to 0.06 Å, which gained 0.25 eV, and the defect's structures were given the same moves beforehand. The valence-band top and the gap of 6.72 eV are DD-RSH-CAM's by our DFT code for the crystal's own cell, whose atoms were relaxed likewise, but on a k-mesh and with its symmetry kept. That widened the gap by 0.06 eV. DD-RSH-CAM's share of exact exchange falls from 100% at short range to 20% at long range, which is the inverse of the crystal's electronic permittivity, and is half way between at 0.3 Å. Where a band edge is made of d levels whose shell isn't full, DD-RSH-CAM's gap can be far too wide: by 1 to 3 eV in the monoxides from MnO to NiO (Liu et al., 2020, J. Phys.: Condens. Matter 32, 015502). In our tests it is 0.7 eV too wide in TiO₂, whose shell is empty, and in LiCoO₂, whose cobalt has no moment, it is 6.5 eV where HSE06 gives 4.2.", "At each structure's end our DFT code searched for a lower electronic state, with the net spin free. The atoms were held in that search, so it can miss a state that is lower only once they have moved. For the states that count it found none more than 0.03 eV lower.", "Last, this hybrid relaxed the defect straight from each supplied structure. At −3, −4, −5 and −6 that gave the state that counts, whose gain on relaxing is from there.", "With r²SCAN, VASP also relaxed the states that are stable or nearly so in a larger supercell, of 192 atoms whose images lie 14.3 Å apart, and corrected them likewise. That changed their energies by +0.06 eV at +2, +0.05 eV at +1, +0.02 eV at 0, 0.00 eV at −1, −0.05 eV at −2, −0.08 eV at −3, −0.19 eV at −4, −0.46 eV at −5 and −0.58 eV at −6. DD-RSH-CAM wasn't run in that cell, and its energies at those charges are given the same changes. A still larger cell might move a level by up to as much again, either way. Any other charge takes the change of the nearest one that was repeated without a trapped carrier. Where its own hole is spread and not trapped, that state takes the change of the one without it.", "As the Fermi level rises through the gap, the defect's charge goes from +2 to 0, then −2, then −6. (+2/0) lies 1.64 eV above the valence-band top and 5.08 eV below the conduction-band bottom. It takes more than one electron at once (negative U), and there the charge +1 lies 0.11 eV higher. (0/−2) lies 4.62 eV above the valence-band top and 2.10 eV below the conduction-band bottom. It takes more than one electron at once (negative U), and there the charge −1 lies 0.36 eV higher. (−2/−6) lies 6.02 eV above the valence-band top and 0.70 eV below the conduction-band bottom. It takes more than one electron at once (negative U), and there the charge −3 lies 0.34 eV higher, −4 lies 0.20 eV higher and −5 lies 0.39 eV higher.", "Counting from the valence-band top, the study from r²SCAN's energies, in HSE06's gap of 5.7 eV, has (+2/+1) at 0.72 eV; (+1/0) at 0.88 eV; (0/−2) at 3.81 eV; (−2/−6) at 5.30 eV. That puts (+2/+1) 4.99 eV, (+1/0) 4.83 eV, (0/−2) 1.90 eV and (−2/−6) 0.41 eV below HSE06's conduction-band bottom. That study's energy at a charge of +1 isn't plain r²SCAN's, whose self-interaction tends to spread a carrier. The trapped hole's energy is taken from its orbital, as calculated in the same structure without that carrier.", "At a charge of 0, it has 6 O at 1.85 to 2.13 Å, where Hf had 7 O at 2.04 to 2.30 Å (of which 1 O is now 2.94 Å away). At a charge of +2, it has 6 O at 1.81 to 2.04 Å, where Hf had 7 O at 2.04 to 2.30 Å (of which 1 O is now 2.73 Å away), and lies 0.4 Å off the site, and one O atom has moved 1.4 Å off its site, and two O have formed a bond of 1.41 Å. At a charge of −2, it has 3 O at 1.92 to 2.11 Å, where Hf had 7 O at 2.04 to 2.30 Å (of which 4 O are now 2.47 to 2.76 Å away), and lies 0.3 Å off the site. At a charge of −6, it has 2 O at 2.09 to 2.29 Å, where Hf had 7 O at 2.04 to 2.30 Å (of which 5 O are now 2.88 to 3.45 Å away), and lies 1.0 Å off the site, and one O atom has moved 1.3 Å away from the defect's site.", "At a charge of −4 it can rearrange, but the best such structure that was found misses being stable by 0.20 eV where it comes nearest: it has 2 O at 1.87 to 2.04 Å, where Hf had 7 O at 2.04 to 2.30 Å (of which 5 O are now 2.66 to 3.06 Å away), and lies 0.8 Å off the site, and one O atom has moved 1.5 Å away from the defect's site.", "The defect's own relaxation in DD-RSH-CAM gained 0.18 eV at +2, 0.09 eV at +1, 0.07 eV at 0, 0.08 eV at −1, 0.09 eV at −2, 0.07 eV at −3, 0.10 eV at −4, 0.12 eV at −5 and 0.12 eV at −6. With self-interaction taken out, the study in r²SCAN traps a hole 0.88 eV from the valence-band top, at a charge of +1. Methods can differ by half an eV or more on such a carrier, even on one structure.", "The following capture's numbers are only for information, and aren't settled, since one of its two states isn't counted as stable. At a charge of −2 the defect can capture a hole from the valence-band top, which frees 4.26 eV. The atoms then move, by 2.5 amu^½ Å in mass-weighted distance, and give 1.29 eV to phonons, so the emission peaks at 2.97 eV. Of that relaxation, 0.31 eV is the correction for the cell's size, mostly for the ions' polarisation beyond it. The motion and its forces are only those within the cell. By the forces that set off that motion, the phonons' mean energy is 64 meV, and so the Huang–Rhys factor is 20. That makes the band 0.68 eV wide at half its height in the cold, and 0.74 eV at 300 K. The two states' parabolas cross 1.7 eV up, which is the classical barrier to capture without light. Any error in DD-RSH-CAM's gap passes into these energies. This capture is at the level (−1/−2), 4.26 eV above the valence-band top and 2.46 eV below the conduction-band bottom. That isn't among the levels above, since the state at a charge of −1 misses being stable by 0.36 eV where it comes nearest. In that state, with one unpaired electron and 44% of the atoms' spin on one Ge, it has 5 O at 1.83 to 2.36 Å, where Hf had 7 O at 2.04 to 2.30 Å (of which 2 O are now 2.69 to 2.85 Å away), and lies 0.4 Å off the site.", "At a charge of −6 the correction for the cell's size is 2.7 eV. It takes the charge as a point, and hasn't been tested here at so high a charge, so what rests on that state is less sure than usual. The study stops at a charge of −6, though the defect may have room for more electrons. So a level may be missing where the Fermi level is high.", "In the study in r²SCAN, but for the move of the valence-band top to HSE06's, the last hole at a charge of +2 is bound hardly more deeply, if at all, than one that traps itself in the perfect crystal, which gains 0.58 eV with its self-interaction avoided. So it may belong or pass to the host, and that charge may not be stable. In the study in r²SCAN, the last electron at a charge of −6 is bound hardly more deeply, if at all, than one that traps itself in the perfect crystal, which gains 0.38 eV with its self-interaction avoided. So it may belong or pass to the host, and that charge may not be stable.", "At a charge of +2, some of the holes are in a bond between the host's own O atoms. In DD-RSH-CAM the lowest such bond that we found in the perfect crystal, calculated likewise, has its own level (+2/0) 1.34 eV above the valence-band top. To move two of the defect's holes into one far away would cost 0.58 eV at +2."]}, "run_times": ["HSE06 single point, with a search for lower states, in our DFT code, 2 runs (96 atoms): 671 to 774 s each on 8 vCPUs (AMD EPYC).", "HSE06 relaxation, with a search for lower states, in our DFT code, 6 runs (96 atoms): 505 to 4,158 s each on 8 vCPUs (AMD EPYC, Intel Xeon).", "HSE06 band edges of the host in our DFT code (12 atoms): 17 s on 16 vCPUs (AMD EPYC).", "HSE06 relaxation of the host's own cell in our DFT code (12 atoms): 60 s on 8 vCPUs (Intel Xeon).", "HSE06 band edges of the host in our DFT code (12 atoms): 54 s on 8 vCPUs (Intel Xeon).", "DD-RSH-CAM single point, with a search for lower states, in our DFT code, 2 runs (96 atoms): 1,252 to 1,274 s each on 8 vCPUs (AMD EPYC).", "DD-RSH-CAM relaxation, with a search for lower states, in our DFT code, 6 runs (96 atoms): 1,147 to 6,238 s each on 8 vCPUs (AMD EPYC, Intel Xeon).", "DD-RSH-CAM band edges of the host in our DFT code (12 atoms): 31 s on 16 vCPUs (AMD EPYC).", "DD-RSH-CAM relaxation of the host's own cell in our DFT code (12 atoms): 119 s on 8 vCPUs (AMD EPYC).", "DD-RSH-CAM band edges of the host in our DFT code (12 atoms): 67 s on 8 vCPUs (AMD EPYC).", "HSE06 relaxation, with a search for lower states, in our DFT code, 4 runs (96 atoms): 25 to 36 s each on one H100.", "DD-RSH-CAM relaxation, with a search for lower states, in our DFT code, 4 runs (96 atoms): 40 to 65 s each on one H100.", "HSE06 single point of a reference in our DFT code, 2 runs (2 atoms): 20 to 61 s each on 8 vCPUs (AMD EPYC).", "r²SCAN single point, with a search for lower states, in our DFT code, 6 runs (96 atoms): 56 to 317 s each on 8 vCPUs (AMD EPYC, AMD EPYC 9755, Intel Xeon).", "r²SCAN single point of a reference in our DFT code, 2 runs (2 atoms): 4 to 7 s each on 8 vCPUs (AMD EPYC).", "G₀W₀ of the host in our DFT code (12 atoms): 27 s on 16 vCPUs (AMD EPYC).", "G₀W₀ of a doped supercell in our DFT code, 2 runs (96 atoms): 93 to 124 s each on 16 vCPUs (AMD EPYC)."]}